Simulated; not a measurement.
{"series": "cyclo[CH2CH2CHCHCH2CHCHCH]* → cyclo[CH2CHCHCH2CHCHCHCH]* + H*, on the clean faces of conductors", "what_changes": "the face", "about": "These values are gathered from the members' own records, and the series may have further members that aren't given here. A pair of members is compared in the methods that have both. The methods disagree on it if two put it in opposite orders, each by more than any stated margin, and it's otherwise too close to tell if one is within that margin. Signs are counted likewise. A percentage is null where the mean size is within the margin. Agreement between methods doesn't show that they're right.", "quantities": [{"quantity": "the reaction's energy, in eV", "methods_and_checks": ["Plane-wave PAW DFT. rev-vdW-DF2 made the structures and vibrations, from starts that learned potentials proposed, and r²SCAN+rVV10, optB88-vdW and RPBE are single points on those structures. optB88-vdW is close kin to rev-vdW-DF2, so their agreement shows little, and RPBE has no dispersion, so it binds large fragments too weakly. A star marks what is adsorbed. Each fragment is alone in its cell on a clean face, where a film that grows is crowded and rough. Energies are electronic, with no zero-point energy unless they say so. Against 9 binding energies of H, O and small molecules on Ru, Rh and Ir, derived from measurements, the mean absolute error was 0.33 eV (29% of the mean size) in rev-vdW-DF2, 0.49 (43%) in r²SCAN+rVV10, 0.33 (29%) in optB88-vdW and 0.29 (25%) in RPBE. In rev-vdW-DF2, all of them were too strong. RPBE's error is mostly that of NH₃ and two alkanes, which it binds too weakly or not at all. In rev-vdW-DF2, 7 differences between them of over 0.2 eV (0.61 on average) were 25% off, and 100% had the right sign. So rev-vdW-DF2 missed our pass mark (0.2 eV and 25%, with differences under 50% off and 85% right in sign). Trends between faces are barely tested. No measured case had a halogen, a precursor or a large ligand, or was on Mo or a compound."], "members": [{"member": "Cu(111)", "rev-vdW-DF2": 0.34, "r²SCAN+rVV10": 0.09, "optB88-vdW": 0.45, "RPBE": 0.9}, {"member": "Rh(100)", "rev-vdW-DF2": -0.61, "r²SCAN+rVV10": -0.73, "optB88-vdW": -0.52, "RPBE": -0.4}, {"member": "θ-CuAl₂(101)", "note": "cyclo[CH2CHCHCH2CHCHCHCH]* moves an atom of the slab by 0.83 Å, so it doesn't simply lie on the face as that was cut.", "rev-vdW-DF2": 0.29, "r²SCAN+rVV10": 0.23, "optB88-vdW": 0.39, "RPBE": 0.64}], "agreement": {"margin": 0.05, "all methods but RPBE": {"on_each_member's_sign": {"agree": 3, "disagree": 0}, "on_each_pair's_order": {"agree": 2, "disagree": 1}}, "all methods": {"on_each_member's_sign": {"agree": 3, "disagree": 0}, "on_each_pair's_order": {"agree": 2, "disagree": 1}}, "r²SCAN+rVV10 against rev-vdW-DF2": {"on_each_member's_sign": {"agree": 3, "disagree": 0}, "on_each_pair's_order": {"agree": 2, "disagree": 0, "too_close_to_tell": 1}, "mean_difference": -0.143, "mean_absolute_difference_as_percent_of_the_mean_size": 34.7, "mean_absolute_difference_in_changes_between_members_as_percent_of_their_mean_size": 20.0}, "optB88-vdW against rev-vdW-DF2": {"on_each_member's_sign": {"agree": 3, "disagree": 0}, "on_each_pair's_order": {"agree": 2, "disagree": 0, "too_close_to_tell": 1}, "mean_difference": 0.1, "mean_absolute_difference_as_percent_of_the_mean_size": 24.2, "mean_absolute_difference_in_changes_between_members_as_percent_of_their_mean_size": 2.1}, "RPBE against rev-vdW-DF2": {"on_each_member's_sign": {"agree": 3, "disagree": 0}, "on_each_pair's_order": {"agree": 2, "disagree": 0, "too_close_to_tell": 1}, "mean_difference": 0.373, "mean_absolute_difference_as_percent_of_the_mean_size": 90.3, "mean_absolute_difference_in_changes_between_members_as_percent_of_their_mean_size": 36.8}}}, {"quantity": "the barrier, as the rise from the reactants to the highest of them, the top and the products, in eV", "methods_and_checks": ["Plane-wave PAW DFT. rev-vdW-DF2 made the structures and vibrations, from starts that learned potentials proposed, and r²SCAN+rVV10, optB88-vdW and RPBE are single points on those structures. optB88-vdW is close kin to rev-vdW-DF2, so their agreement shows little, and RPBE has no dispersion, so it binds large fragments too weakly. A star marks what is adsorbed. Each fragment is alone in its cell on a clean face, where a film that grows is crowded and rough. Energies are electronic, with no zero-point energy unless they say so. Against 15 barriers of small molecules on Ru, Rh, Ir and NiAl, derived from measurements (three are those of functionals that match molecular beams, one of them RPBE), the mean absolute error was 0.41 eV (46% of the mean size) in rev-vdW-DF2, 0.50 (55%) in r²SCAN+rVV10, 0.35 (39%) in optB88-vdW and 0.16 (18%) in RPBE. On average rev-vdW-DF2 put the 7 from the gas 0.56 eV (77%) too low, the 5 splittings on the surface 0.29 eV (31%) too low and the 3 recombinations 0.28 eV (22%) too high. In rev-vdW-DF2, 29 differences between them of over 0.2 eV (0.87 on average) were 58% off, and 86% had the right sign. So rev-vdW-DF2 missed our pass mark (0.2 eV and 25%, with differences under 50% off and 85% right in sign). RPBE met it. Trends between faces are barely tested. No measured case had a halogen, a precursor or a large ligand, or was on Mo or a silicide."], "members": [{"member": "Cu(111)", "rev-vdW-DF2": 0.87, "r²SCAN+rVV10": 0.74, "optB88-vdW": 0.99, "RPBE": 1.4}, {"member": "Rh(100)", "rev-vdW-DF2": 0.24, "r²SCAN+rVV10": 0.2, "optB88-vdW": 0.33, "RPBE": 0.37}, {"member": "θ-CuAl₂(101)", "note": "cyclo[CH2CHCHCH2CHCHCHCH]* moves an atom of the slab by 0.83 Å, so it doesn't simply lie on the face as that was cut.", "rev-vdW-DF2": 1.14, "r²SCAN+rVV10": 1.14, "optB88-vdW": 1.13, "RPBE": 1.17}], "agreement": {"margin": 0.05, "all methods but RPBE": {"on_each_member's_sign": {"agree": 3, "disagree": 0}, "on_each_pair's_order": {"agree": 3, "disagree": 0}}, "all methods": {"on_each_member's_sign": {"agree": 3, "disagree": 0}, "on_each_pair's_order": {"agree": 2, "disagree": 1}}, "r²SCAN+rVV10 against rev-vdW-DF2": {"on_each_member's_sign": {"agree": 3, "disagree": 0}, "on_each_pair's_order": {"agree": 3, "disagree": 0}, "mean_difference": -0.0567, "mean_absolute_difference_as_percent_of_the_mean_size": 7.6, "mean_absolute_difference_in_changes_between_members_as_percent_of_their_mean_size": 14.4}, "optB88-vdW against rev-vdW-DF2": {"on_each_member's_sign": {"agree": 3, "disagree": 0}, "on_each_pair's_order": {"agree": 3, "disagree": 0}, "mean_difference": 0.0667, "mean_absolute_difference_as_percent_of_the_mean_size": 9.8, "mean_absolute_difference_in_changes_between_members_as_percent_of_their_mean_size": 14.4}, "RPBE against rev-vdW-DF2": {"on_each_member's_sign": {"agree": 3, "disagree": 0}, "on_each_pair's_order": {"agree": 2, "disagree": 1}, "mean_difference": 0.23, "mean_absolute_difference_as_percent_of_the_mean_size": 30.7, "mean_absolute_difference_in_changes_between_members_as_percent_of_their_mean_size": 55.6}}}]}